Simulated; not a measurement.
{"formula": "CaMg2Zn2In2", "space_group": "R-3m", "property": "relaxed structure and formation energy", "method": {"name": "r²SCAN", "program": "dft", "known_error": "On alloys and other crystals with few anions or none in our tests, it missed measured formation enthalpies by 0.05 eV per atom and volumes by 1.5% on average. Its competing phases and elements may have used any of our builds. Put on one zero, their energies agreed within 0.13 meV per atom in nine of ten, but about one magnetic run in fifty ended in another state."}, "notes": ["The hull is built from a list of measured and predicted phases of these elements, in the same method. Most of those were relaxed by a learned potential and then loosely by DFT, which in a few left the potential's cell as it was.", "The states at the Fermi level are averaged over about 0.1 eV.", "Our list of phases has no other structure of this formula, so none was compared."], "values": {"formation_energy_eV_per_atom": -0.248, "energy_above_hull_meV_per_atom": 77, "cohesive_energy_eV_per_atom": 2.14, "band_gap_eV": 0.0, "states_at_fermi_level_per_eV_per_atom": 0.29, "unenhanced_sommerfeld_coefficient_mJ_per_K2_per_mol_of_atoms": 0.68, "density_g_per_cm3": 4.65, "volume_Å3_per_atom": 22.9, "magnetic_order": "none", "dimensions_of_bonding": 3, "is_polar": false, "nearest_neighbours_Å": {"Zn–In": 2.66, "Mg–In": 3.0, "Ca–Zn": 3.32}, "neighbours": {"Ca": "6 Zn at 3.32 Å, 6 In at 3.40 Å and 2 Mg at 3.52 Å", "Mg": "4 In (3 at 3.00 and 1 at 3.08 Å), 3 Zn at 3.07 Å, 3 Mg at 3.15 Å and 1 Ca at 3.52 Å", "Zn": "3 In at 2.66 Å, 3 Mg at 3.07 Å and 3 Ca at 3.32 Å", "In": "3 Zn at 2.66 Å, 4 Mg (3 at 3.00 and 1 at 3.08 Å) and 3 Ca at 3.40 Å"}, "lowest_mixture_of_other_formulas": [{"formula": "CaIn2", "space_group": "P6_3/mmc", "share_of_atoms": 0.429, "formation_energy_eV_per_atom": -0.594, "structure_is_from": "the Materials Project"}, {"formula": "MgZn2", "space_group": "P6_3/mmc", "share_of_atoms": 0.429, "formation_energy_eV_per_atom": -0.165, "structure_is_from": "the Materials Project"}, {"formula": "Mg", "share_of_atoms": 0.143}], "energy_above_that_mixture_meV_per_atom": 77}, "structure": {"cell": {"a": 4.607, "c": 26.157}, "sites": [["Ca", "3a", 0, 0, 0], ["Mg", "6c", 0, 0, 0.1344], ["Zn", "6c", 0, 0, 0.4091], ["In", "6c", 0, 0, 0.2523]], "relaxed_in": "r²SCAN", "before_relaxation": {"source": "a calculated one from the Alexandria database", "space_group": "R-3m", "cell": {"a": 4.709, "c": 25.418}, "sites": [["Ca", "3a", 0, 0, 0], ["Mg", "6c", 0, 0, 0.1344], ["Zn", "6c", 0, 0, 0.4019], ["In", "6c", 0, 0, 0.2548]]}}, "notes_on_the_results": {"notes": ["DFT reaches this structure both by itself and after a learned potential has taken the relaxation's first steps. No distortion of lower symmetry was looked for, except any that an order of spins or orbitals brings, so the crystal may be unstable against one.", "The formation energy is relative to fcc Ca, hcp Mg, hcp Zn and tetragonal In.", "No moments survive from a start with parallel spins.", "Its electrons could fill whole bands, but these overlap the next by at least 1.59 eV."]}, "run_times": {"relaxation_and_ground_state": ["The learned potential PET-MAD, first guess at the structure, which DFT may not use (7 atoms): 12 s on 4 vCPUs (AMD EPYC).", "r²SCAN single point, 5 runs (7 atoms): from 5 s (242 k-points, light settings) to 11 s (242 k-points, spin-polarised, light settings) on 4 vCPUs, summing to 37 s.", "r²SCAN relaxation, 2 runs (7 atoms): 11 s (108 k-points, 7 steps) and 14 s (256 k-points, 5 steps) on 4 vCPUs (Intel Xeon).", "r²SCAN single point with band energies (7 atoms, 338 k-points, bands at 154 k-points): 18 s on 4 vCPUs (Intel Xeon).", "Together these used 6.1 vCPU-minutes."]}}